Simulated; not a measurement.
{"formula": "Sr3In7Ga4", "space_group": "C2/m", "property": "electric field gradients and quadrupole couplings", "method": {"name": "r²SCAN", "program": "dft", "known_error": "In our tests on 74 crystals, 83 quadrupole couplings of various elements lay typically 10% from the measured ones, and within 25% four times in five, though small ones can be far off."}, "notes": ["The gradients are for atoms at rest. Vzz is the tensor's principal value of largest size. A coupling is the size of eQVzz/h, for the isotope's tabulated quadrupole moment Q (Stone, IAEA, INDC(NDS)-0833, 2021). A site's number counts its element's sites in the structure's order.", "Spin–orbit coupling is left out, which can move the gradients at and beside In. In our tests it moved some heavy elements' by next to nothing, and Bi's in Bi₂Se₃ by over half."], "caution": "Some of these results are doubtful; see the notes after them.", "values": {"sites": {"Sr1": {"Vzz_1e21_V_per_m2": -1.25, "asymmetry": 0.81, "isotope": "87Sr", "quadrupole_coupling_size_MHz": 9.25, "highest_NQR_line_MHz": 1.46}, "Sr2": {"Vzz_1e21_V_per_m2": 1.73, "asymmetry": 0.83, "isotope": "87Sr", "quadrupole_coupling_size_MHz": 12.8, "highest_NQR_line_MHz": 2.01}, "In1": {"Vzz_1e21_V_per_m2": 5.21, "asymmetry": 0.95, "isotope": "115In", "quadrupole_coupling_size_MHz": 97.3, "highest_NQR_line_MHz": 15.0}, "In2": {"Vzz_1e21_V_per_m2": 8.38, "asymmetry": 0.82, "isotope": "115In", "quadrupole_coupling_size_MHz": 156, "highest_NQR_line_MHz": 24.6}, "In3": {"Vzz_1e21_V_per_m2": -1.94, "asymmetry": 0.18, "isotope": "115In", "quadrupole_coupling_size_MHz": 36.2, "highest_NQR_line_MHz": 6.02}, "In4": {"Vzz_1e21_V_per_m2": -8.64, "asymmetry": 0.24, "isotope": "115In", "quadrupole_coupling_size_MHz": 161, "highest_NQR_line_MHz": 26.7}, "Ga1": {"Vzz_1e21_V_per_m2": -3.39, "asymmetry": 0.9, "Vzz_axis": "at 50° to its shortest bond (to In)", "isotope": "69Ga", "quadrupole_coupling_size_MHz": 14.0, "highest_NQR_line_MHz": 7.89}, "Ga2": {"Vzz_1e21_V_per_m2": 0.68, "asymmetry": 0.13, "Vzz_axis": "towards a neighbouring In", "isotope": "69Ga", "quadrupole_coupling_size_MHz": 2.8, "highest_NQR_line_MHz": 1.4}}}, "structure": {"cell": {"a": 17.589, "b": 4.631, "c": 10.807, "beta": 125.2}, "sites": [["Sr", "2a", 0, 0, 0], ["Sr", "4i", 0.3155, 0, 0.3097], ["In", "2c", 0, 0, 0.5], ["In", "4i", 0.1631, 0, 0.4321], ["In", "4i", 0.325, 0, 0.9609], ["In", "4i", 0.4986, 0, 0.7134], ["Ga", "4i", 0.1373, 0, 0.8624], ["Ga", "4i", 0.3454, 0, 0.7266]], "relaxed_in": "r²SCAN", "starting_structure": "a calculated one from the Alexandria database"}, "ground_state": {"method": "r²SCAN", "program": "dft", "energy_above_hull_meV_per_atom": 44, "magnetic_order": "none"}, "notes_on_the_results": {"notes": ["At Ga2, a coarser mesh of k-points changes the gradient by 10%.", "By Löwdin's projections, Ga1's p orbital along the axis of Vzz holds 0.78 electrons, and the two across it 0.67 each on average; Ga2's p orbital along the axis of Vzz holds 0.73 electrons, and the two across it 0.77 each on average. These counts move charge from anions to cations, so they compare only between sites with like neighbours, and to about 0.03 electron. In our tests an imbalance of under 0.2 electron followed the gradient poorly.", "At Sr1, Sr2, In1, In2, In3 and In4, a coarser mesh of k-points may change the gradient by up to a quarter, or by 0.04 × 10²¹ V/m² where it is small.", "Where the asymmetry is near 1, Vzz's sign and axis say little."]}, "run_times": {"this_property": ["r²SCAN single point with electric field gradients, 2 runs (14 atoms): 20 s (288 k-points) and 47 s (576 k-points) on 16 vCPUs (AMD EPYC).", "r²SCAN single point (14 atoms, 288 k-points): 28 s on 16 vCPUs (AMD EPYC).", "Together these used 25 vCPU-minutes."]}}